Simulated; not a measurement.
{"formula": "Ti5Ge2As2", "space_group": "Cmce", "property": "relaxed structure and formation energy", "method": {"name": "r²SCAN", "program": "dft", "known_error": "On compounds other than oxides and halides in our tests, it missed measured formation enthalpies by 0.06 eV per atom and volumes by 1.6% on average. Its competing phases and elements may have used any of our builds. Put on one zero, their energies agreed within 0.13 meV per atom in nine of ten, but about one magnetic run in fifty ended in another state."}, "notes": ["A learned potential took the relaxation's first steps, and DFT finished it. No distortion of lower symmetry was looked for, except any that an order of spins or orbitals brings, so the crystal may be unstable against one.", "The hull is built from a list of measured and predicted phases of these elements, in the same method. Most of those were relaxed by a learned potential and then loosely by DFT, which in a few left the potential's cell as it was.", "In our tests the cohesive energies of 22 transition metals missed by 0.4 eV per atom on average, and a compound carries its elements' errors in proportion.", "The states at the Fermi level are averaged over about 0.1 eV.", "A label such as Ti1 counts that element's sites, in the structure's order.", "The formation energy is relative to ω-Ti (lower in r²SCAN than its usual form), diamond Ge and black As (not its usual form).", "Our list of phases has no other structure of this formula, so none was compared."], "values": {"formation_energy_eV_per_atom": -0.911, "energy_above_hull_meV_per_atom": 0, "cohesive_energy_eV_per_atom": 5.01, "band_gap_eV": 0.0, "states_at_fermi_level_per_eV_per_atom": 0.33, "unenhanced_sommerfeld_coefficient_mJ_per_K2_per_mol_of_atoms": 0.79, "density_g_per_cm3": 6.09, "volume_Å3_per_atom": 16.19, "magnetic_order": "none", "dimensions_of_bonding": 3, "is_polar": false, "nearest_neighbours_Å": {"Ge–Ge": 2.55, "Ti–As": 2.58}, "neighbours": {"Ti1": "2 As at 2.58 Å, 4 Ge (2 at 2.63 and 2 at 2.64 Å) and 8 Ti (4 at 3.06 and 4 at 3.09 Å)", "Ti2": "3 As (1 at 2.58, 1 at 2.64 and 1 at 2.68 Å), 3 Ge (1 at 2.62, 1 at 2.66 and 1 at 2.68 Å) and 4 Ti (1 at 3.06, 1 at 3.09 and 2 at 3.11 Å)", "Ge": "1 Ge at 2.55 Å and 8 Ti at 2.62 to 2.68 Å", "As": "7 Ti (3 at 2.58, 2 at 2.64 and 2 at 2.68 Å)"}, "lowest_mixture_of_other_formulas": [{"formula": "Ti5Ge4", "space_group": "Pnma", "share_of_atoms": 0.5, "formation_energy_eV_per_atom": -0.737, "structure_is_from": "the Materials Project"}, {"formula": "Ti3As2", "space_group": "Pnma", "share_of_atoms": 0.278, "formation_energy_eV_per_atom": -1.021, "structure_is_by_analogy": true}, {"formula": "TiAs", "space_group": "P6_3/mmc", "share_of_atoms": 0.222, "formation_energy_eV_per_atom": -1.06, "structure_is_from": "the Materials Project"}], "energy_above_that_mixture_meV_per_atom": -24}, "structure": {"cell": {"a": 12.797, "b": 6.786, "c": 6.714}, "sites": [["Ti", "4a", 0, 0, 0], ["Ti", "16g", 0.1371, 0.162, 0.3358], ["Ge", "8f", 0, 0.1346, 0.633], ["As", "8d", 0.2019, 0, 0]], "relaxed_in": "r²SCAN", "before_relaxation": {"source": "a guess, made by putting other elements into another crystal's structure, and relaxing or resizing it with learned potentials", "space_group": "Cmce", "cell": {"a": 12.844, "b": 6.795, "c": 6.705}, "sites": [["Ti", "4a", 0, 0, 0], ["Ti", "16g", 0.1363, 0.1634, 0.3379], ["Ge", "8f", 0, 0.1348, 0.6346], ["As", "8d", 0.202, 0, 0]]}}, "notes_on_the_results": {"notes": ["Through its 2 As, Ti1 shares corners with 12 Ti (Ti–As–Ti 72 to 143°). Through its 3 As, Ti2 shares edges with 2 Ti, and corners with 14 Ti (Ti–As–Ti 72 to 144°). That count leaves out Ge.", "The relaxed crystal is itself among the listed phases, one built by analogy with a form of Ti₅Ge₂Sb₂.", "No lower state came from starting with parallel spins."]}, "run_times": {"relaxation_and_ground_state": ["The learned potential PET-MAD, first guess at the structure, which DFT may not use (18 atoms): 13 s on 4 vCPUs (Intel Xeon).", "r²SCAN single point, 2 runs (18 atoms): 15 s (128 k-points, light settings) and 19 s (36 k-points, spin-polarised) on 4 vCPUs (AMD EPYC).", "r²SCAN single point, 3 runs (18 atoms): from 11 s (128 k-points, spin-polarised, light settings) to 18 s (336 k-points) on 16 vCPUs (AMD EPYC), summing to 44 s.", "r²SCAN relaxation (18 atoms, 128 k-points, 5 steps): 14 s on 16 vCPUs (AMD EPYC).", "r²SCAN single point with band energies (18 atoms, 144 k-points, bands at 137 k-points): 23 s on 16 vCPUs (AMD EPYC).", "Together these used 25 vCPU-minutes."]}}